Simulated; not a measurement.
{"formula": "BaRuZn2Ge", "space_group": "P4/mmm", "property": "electric field gradients and quadrupole couplings", "method": {"name": "r²SCAN", "program": "dft", "known_error": "In our tests on 74 crystals, 83 quadrupole couplings of various elements lay typically 10% from the measured ones, and within 25% four times in five, though small ones can be far off."}, "notes": ["The gradients are for atoms at rest. Vzz is the tensor's principal value of largest size. A coupling is the size of eQVzz/h, for the isotope's tabulated quadrupole moment Q (Stone, IAEA, INDC(NDS)-0833, 2021)."], "caution": "Some of these results are doubtful; see the notes after them.", "values": {"sites": {"Ba": {"Vzz_1e21_V_per_m2": -0.69, "asymmetry": 0.0, "isotope": "137Ba", "quadrupole_coupling_size_MHz": 3.92, "highest_NQR_line_MHz": 1.96}, "Ru": {"Vzz_1e21_V_per_m2": 1.16, "asymmetry": 0.0, "isotope": "101Ru", "quadrupole_coupling_size_MHz": 12.9, "highest_NQR_line_MHz": 3.86}, "Zn": {"Vzz_1e21_V_per_m2": -13.5, "asymmetry": 0.28, "Vzz_axis": "at right angles to c (towards a neighbouring Ru)", "isotope": "67Zn", "quadrupole_coupling_size_MHz": 39.7, "highest_NQR_line_MHz": 11.7}, "Ge": {"Vzz_1e21_V_per_m2": -26.7, "asymmetry": 0.0, "isotope": "73Ge", "quadrupole_coupling_size_MHz": 127, "highest_NQR_line_MHz": 21.1}}}, "structure": {"cell": {"a": 4.918, "c": 4.698}, "sites": [["Ba", "1a", 0, 0, 0], ["Ru", "1d", 0.5, 0.5, 0.5], ["Zn", "2e", 0, 0.5, 0.5], ["Ge", "1c", 0.5, 0.5, 0]], "relaxed_in": "r²SCAN", "starting_structure": "a calculated one from the Alexandria database"}, "ground_state": {"method": "r²SCAN", "program": "dft", "energy_above_hull_meV_per_atom": 35, "magnetic_order": "none"}, "notes_on_the_results": {"notes": ["At Ba, Ru and Ge, a coarser mesh of k-points may change the gradient by up to a quarter, or by 0.04 × 10²¹ V/m² where it is small."]}, "run_times": {"this_property": ["r²SCAN single point with electric field gradients, 2 runs (5 atoms): 21 s (1,620 k-points) and 37 s (3,528 k-points) on 4 vCPUs (AMD EPYC)."]}}